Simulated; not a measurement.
{"material": "I4/mmm Pa(101) on P4₂/mnm IrO₂(110)", "family": "joints between two conductors", "design": {"substrate": "IrO2", "film": "Pa", "fit": 1}, "method": "One abrupt interface between two stoichiometric slabs in vacuum, at 0 K, with the film strained to the substrate. Indices are on the axes of each space group's standard setting. Each crystal was relaxed beforehand in r²SCAN+rVV10 in VASP. The learned potential PET-MAD ranked its faces and endings, and with D3 chose the arrangement, and but for magnetic metals and some other magnets set the film's thinning and inner displacements and each slab's far face, which DFT holds as they are. r²SCAN+rVV10 in our DFT code (PAW, 480 eV, dipole correction) relaxed up to 6 Å on each side of the interface, and the same atoms of each slab alone, for up to three pairs of endings. The values are those of the pair with the highest work of separation less the cost of its two cuts, which is the potential's less what the bare slabs gain in DFT.", "check_against_measurements": {"summary": "The works were compared with published values for 30 pairs. The 6 pairs of solid elements, whose values rest on estimated surface energies, were 0.27 J/m² off (root mean square), but the 24 of a metal on a carbide, nitride or boride, mostly measured as liquid drops and then raised by 28% (the median by which the solid metals' calculated surface energies exceed their liquids' measured surface tensions), were 1.3 J/m² too high on average, and their differences hardly beat predicting none (1.15 against 1.26 J/m²). The work functions of 41 faces, nearly all of elements, were 0.31 eV off, and 0.11 eV too low on average. Works between other compounds, and the distance, are unchecked. About a fifth of the library was added after this comparison: most of its magnets, ordered alloys and semimetals, every crystal of over 24 atoms, and those with Pr, Nd or a noble gas.", "properties": {"work of separation": {"bar": "missed, with an error in a change of 1.18 J/m², against a bar of 0.45 and 1.44 for predicting no change", "least_change_taken_as_resolved": "1.45 J/m²"}, "contact potential": {"bar": "missed, with an error in a change of 0.41 eV, against a bar of 0.30 and 0.82 for predicting no change", "least_change_taken_as_resolved": "0.45 eV"}}}, "warnings": ["Nothing tests how far the two crystals would react in time, or whether this interface could be grown. Other faces, endings or oxygen contents can give very different values."], "caution": "Some of these results are doubtful; see the notes after them.", "substrate": {"formula": "IrO2", "space_group": "P4_2/mnm", "lattice_lengths_A": [4.47, 4.47, 3.159], "face": "(110)", "cells_in_the_ending": 1, "outer_planes_before_relaxing": "O, Ir₂O₂ at 1.2 Å, O at 2.4 Å", "on_the_relaxed_bare_face": "each element's outermost atom lies at a depth of 0.0 Å for O and 1.2 Å for Ir", "bare_work_function_eV": 6.03}, "film": {"formula": "Pa", "space_group": "I4/mmm", "lattice_lengths_A": [3.911, 3.911, 3.18], "face": "(101)", "cells_in_the_ending": 1, "outer_planes_before_relaxing": "Pa, Pa at 2.5 Å", "note": "The lattice lengths are the unstrained crystal's, and the bare levels the strained film's.", "bare_work_function_eV": 3.55}, "fit": "4 cells of Pa(101) on 2 of IrO₂(110), with [1-1-1] along [001], in 39.9 Å² and 68 atoms; the film is strained by +2.3% and −1.0% in the plane and −1.0% along its normal", "values": {"work_of_separation_J_per_m2": 6.65, "shortest_distance_across_A": 2.21, "contact_potential_eV": -2.48}, "standard_errors": {}, "definitions": {"work_of_separation_J_per_m2": "The energy to part the interface into two relaxed slabs, with the film still strained.", "shortest_distance_across_A": "The shortest distance between an atom of the substrate and one of the film.", "contact_potential_eV": "The film's work function less the substrate's, on the bare faces that join."}, "search": ["the learned potential PET-MAD, with D3's dispersion, relaxed 32 placings, and has a work of separation of 7.02 J/m² for this one", "IrO₂ ends, before relaxing and in one cell of its face, in O, Ir₂O₂ at 1.2 Å, O at 2.4 Å"], "other_endings": [], "bonding": "shortest distance across 2.21 Å (Pa–O, the film's atom first); contacts within 1.17 times their covalent radii and 0.7 Å of both atoms' shortest: Pa–O 32.5 per nm² at 2.21–2.71 Å, Pa–Ir 17.5 per nm² at 2.72–3.03 Å", "structure": {"cell_A": [[3.159, 0.0, 0.0], [0.0, 12.643, 0.0], [0.0, 0.0, 38.4]], "symbols": "O Ir Ir O O O O Ir Ir O O O O Ir Ir O O O O Ir Ir O O O O Ir Ir O O O O Ir Ir O O O O Ir Ir O O O O Ir Ir O O O Pa Pa Pa Pa Pa Pa Pa Pa Pa Pa Pa Pa Pa Pa Pa Pa Pa Pa Pa Pa", "substrate_atoms": 48, "positions_from_the_learned_potential_A": [[3.16, 0.02, 7.61], [3.16, 3.18, 8.84], [1.58, 0.02, 8.76], [1.58, 1.98, 8.72], [1.58, 4.38, 8.72], [3.16, 0.01, 10.01], [3.16, 3.14, 10.76], [0.0, 12.64, 11.95], [1.58, 3.16, 11.96], [1.58, 5.11, 11.95], [1.58, 1.21, 11.95], [0.0, 3.16, 13.18], [0.0, 0.0, 13.92], [0.01, 3.16, 15.14], [1.58, 12.64, 15.16], [1.58, 1.94, 15.14], [1.58, 4.37, 15.14], [3.16, 12.59, 16.39], [0.0, 3.04, 17.1], [3.12, 12.62, 18.58], [1.57, 3.15, 18.35], [1.56, 5.13, 18.26], [1.55, 1.17, 18.47], [3.02, 3.35, 21.33], [3.16, 6.34, 7.61], [3.16, 9.5, 8.84], [1.58, 6.34, 8.76], [1.58, 8.3, 8.72], [1.58, 10.7, 8.72], [3.16, 6.33, 10.01], [3.16, 9.46, 10.76], [0.0, 6.32, 11.95], [1.58, 9.48, 11.96], [1.58, 11.43, 11.95], [1.58, 7.53, 11.95], [0.0, 9.48, 13.18], [0.0, 6.32, 13.92], [0.0, 9.49, 15.13], [1.58, 6.33, 15.12], [1.58, 8.28, 15.16], [1.58, 10.69, 15.13], [0.0, 6.34, 16.31], [3.16, 9.65, 17.1], [3.14, 6.34, 18.35], [1.58, 9.48, 18.3], [1.55, 11.39, 18.78], [1.56, 7.53, 18.35], [0.02, 9.23, 19.68], [0.24, 8.61, 30.79], [1.47, 10.12, 28.4], [0.65, 8.35, 25.93], [2.42, 9.85, 23.37], [0.07, 11.1, 20.93], [1.03, 5.45, 30.79], [2.26, 6.96, 28.4], [1.44, 5.19, 25.93], [0.63, 6.66, 23.31], [1.69, 7.74, 20.74], [1.82, 2.29, 30.79], [3.05, 3.8, 28.4], [2.23, 2.03, 25.93], [2.98, 3.42, 23.54], [1.39, 4.93, 20.52], [2.61, 11.77, 30.79], [0.68, 0.64, 28.4], [3.02, 11.51, 25.93], [1.42, 0.4, 23.31], [1.48, 1.6, 20.7]], "relaxed_positions_A": [[3.16, 0.02, 7.61], [3.16, 3.18, 8.84], [1.58, 0.02, 8.76], [1.58, 1.98, 8.72], [1.58, 4.38, 8.72], [3.16, 0.01, 10.01], [3.16, 3.14, 10.76], [0.0, 12.64, 11.95], [1.58, 3.16, 11.96], [1.58, 5.11, 11.95], [1.58, 1.21, 11.95], [0.0, 3.16, 13.18], [0.0, 0.0, 13.92], [-0.01, 3.17, 15.12], [1.58, 12.64, 15.14], [1.58, 1.95, 15.18], [1.58, 4.39, 15.07], [3.17, 12.58, 16.36], [-0.0, 3.46, 17.04], [3.23, 12.75, 18.52], [1.58, 3.27, 18.28], [1.55, 5.23, 18.43], [1.64, 1.28, 18.19], [3.26, 3.3, 21.28], [3.16, 6.34, 7.61], [3.16, 9.5, 8.84], [1.58, 6.34, 8.76], [1.58, 8.3, 8.72], [1.58, 10.7, 8.72], [3.16, 6.33, 10.01], [3.16, 9.46, 10.76], [0.0, 6.32, 11.95], [1.58, 9.48, 11.96], [1.58, 11.43, 11.95], [1.58, 7.53, 11.95], [0.0, 9.48, 13.18], [0.0, 6.32, 13.92], [-0.0, 9.5, 15.13], [1.58, 6.34, 15.12], [1.58, 8.29, 15.16], [1.58, 10.71, 15.1], [-0.0, 6.36, 16.34], [3.16, 9.73, 17.11], [3.13, 6.44, 18.41], [1.58, 9.63, 18.31], [1.64, 11.54, 18.88], [1.55, 7.65, 18.29], [-0.02, 9.5, 19.68], [-0.23, 8.75, 30.68], [0.99, 10.26, 28.29], [0.17, 8.49, 25.82], [1.72, 9.67, 23.35], [0.06, 11.33, 21.07], [0.56, 5.59, 30.68], [1.78, 7.1, 28.29], [0.96, 5.33, 25.82], [-0.4, 6.57, 23.31], [1.44, 7.88, 20.64], [1.35, 2.43, 30.68], [2.57, 3.94, 28.29], [1.75, 2.17, 25.82], [3.26, 3.32, 23.5], [1.67, 5.01, 20.65], [2.13, 11.91, 30.68], [0.2, 0.78, 28.29], [2.54, 11.65, 25.82], [0.91, 0.18, 23.26], [1.76, 1.65, 20.47]], "largest_force_eV_per_A": 0.052}, "notes_on_the_results": {"warnings": ["The joined cell has rearranged, moving an atom of O in IrO₂ by 1.8 Å, and another search could end elsewhere.", "The crystals have begun to react or mix, and the values include that. These atoms have lost at least half of their shortest bonds to their own crystal, and are bonded to the other: 1 O of IrO₂ (from Ir to Pa)."]}, "run_times": ["structure search with the learned potential PET-MAD and D3 (68 atoms): 145 s on 16 vCPUs (Intel Xeon).", "r²SCAN+rVV10 relaxation of a slab in our DFT code, 6 runs (20 to 68 atoms): 315 to 3,257 s each on 16 vCPUs (AMD EPYC).", "r²SCAN+rVV10 single point of a slab in our DFT code, 2 runs (20 to 68 atoms): 103 to 672 s each on 16 vCPUs (AMD EPYC).", "r²SCAN+rVV10 relaxation of a slab in our DFT code (48 atoms): 45 s on 16 vCPUs (AMD EPYC).", "r²SCAN+rVV10 single point of a slab in our DFT code (48 atoms): 91 s on 16 vCPUs (AMD EPYC)."]}